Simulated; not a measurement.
{"formula": "Cs2CaYbBi2", "space_group": "P-4m2", "property": "electric field gradients and quadrupole couplings", "method": {"name": "r²SCAN+rVV10", "program": "dft", "known_error": "In our tests on 74 crystals, 83 quadrupole couplings of various elements lay typically 10% from the measured ones, and within 25% four times in five, though small ones can be far off."}, "notes": ["The gradients are for atoms at rest. Vzz is the tensor's principal value of largest size. A coupling is the size of eQVzz/h, for the isotope's tabulated quadrupole moment Q (Stone, IAEA, INDC(NDS)-0833, 2021, and for Bi arXiv:2503.19488). The gradients are calculated with harder PAW data than usual, which can change the gradients at elements other than Bi by about a tenth.", "Spin–orbit coupling is left out, which can move the gradients at and beside Yb and Bi. In our tests it moved some heavy elements' by next to nothing, and Bi's in Bi₂Se₃ by over half.", "The remaining notes are on the crystal's structure and ground state.", "r²SCAN binds trivalent Yb too weakly, by about 0.6 eV for each Yb atom beyond its usual error, and divalent YbCl₂ by 0.4, in our tests against measurement.", "r²SCAN puts ytterbium's filled 4f states too high, so the real gap may be much wider than r²SCAN's.", "With spin–orbit coupling a gap in r²SCAN+rVV10 is usually too narrow, so it needn't be nearer the real one than the gap without."], "structure": {"cell": {"a": 5.446, "c": 8.91}, "sites": [["Cs", "2g", 0, 0.5, 0.365], ["Ca", "1a", 0, 0, 0], ["Yb", "1b", 0.5, 0.5, 0], ["Bi", "2g", 0, 0.5, 0.809]], "relaxed_in": "r²SCAN+rVV10", "starting_structure": "a calculated one from the Open Quantum Materials Database"}, "values": {"sites": {"Cs": {"Vzz_1e21_V_per_m2": 0.22, "asymmetry": 0.26, "isotope": "133Cs", "quadrupole_coupling_size_MHz": 0.019, "highest_NQR_line_MHz": 0.004}, "Ca": {"Vzz_1e21_V_per_m2": 1.61, "asymmetry": 0.0, "isotope": "43Ca", "quadrupole_coupling_size_MHz": 1.58, "highest_NQR_line_MHz": 0.339}, "Yb": {"Vzz_1e21_V_per_m2": null}, "Bi": {"Vzz_1e21_V_per_m2": 9.21, "asymmetry": 0.02, "Vzz_axis": "along c", "isotope": "209Bi", "quadrupole_coupling_size_MHz": 94.0, "highest_NQR_line_MHz": 15.7}}}, "ground_state": {"method": "r²SCAN+rVV10", "program": "dft", "energy_above_hull_meV_per_atom": 1, "magnetic_order": "none"}, "notes_on_the_results": {"notes": ["In 10²¹ V/m², Vzz comes out as +8.5 (asymmetry 0.00) at Yb. That isn't given as a value, since the f shell may be partly filled, and this calculation can't be relied on for which of its orbitals are filled.", "By Löwdin's projections, Bi's p orbital along the axis of Vzz holds 1.32 electrons, and the two across it 1.36 each on average. These counts move charge from anions to cations, so they compare only between sites with like neighbours, and to about 0.03 electron. In our tests an imbalance of under 0.2 electron followed the gradient poorly.", "The remaining notes are on the crystal's structure and ground state.", "Spin–orbit coupling takes the ground state's density of states at the Fermi level from 0.00 to 2.29 per eV per atom."]}, "run_times": {"this_property": ["r²SCAN+rVV10 single point with electric field gradients (6 atoms, 150 k-points, 800 eV cutoff): 70 s on 4 vCPUs (AMD EPYC).", "r²SCAN+rVV10 single point (6 atoms, 150 k-points): 20 s on 4 vCPUs (AMD EPYC).", "Together these used 6.0 vCPU-minutes."]}}